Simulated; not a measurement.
{"title": "HF replacing H on (*Ge)₃GeH, on Ge(111), with one H on each top Ge atom", "sort": "exchange of an end group", "process": "chemical etching, by neutral molecules or atoms in a vacuum, with no ions, light or solvent", "equation": "(*Ge)₃GeH + HF(g) → (*Ge)₃GeF + H₂(g)", "notation": "A star marks an atom that is bound to the rest of the solid, a dot a dangling bond, and (g) one molecule or atom in the gas.", "surface": "Ge(111), with one H on each top Ge atom.", "molecules": ["HF, hydrogen fluoride"], "series": [{"series": "A molecule breaks one of a surface atom's bonds (the proton's relay: none; the surface: Ge(111), with one H on each top Ge atom; the site: 1; the bond: to H; the atom's end groups: H; the atom's bonds to the solid: 3)", "what_changes": "the etchant", "here": "HF"}, {"series": "A molecule breaks one of a surface atom's bonds (the etchant: HF; the surface: Ge(111), with one H on each top Ge atom; the site: 1; the bond: to H; the atom's end groups: H; the atom's bonds to the solid: 3)", "what_changes": "the proton's relay", "here": "none"}, {"series": "A molecule breaks one of a surface atom's bonds (the etchant: HF; the proton's relay: none; the atom's end groups: H; the atom's bonds to the solid: 3; the kind of bond: an end group's)", "what_changes": "the surface and its site", "here": "Ge(111), with one H on each top Ge atom; site 1; (*Ge)₃GeH; bond to H"}], "method": {"slab": "The slab was cut from the bulk crystal, with 3 bilayers and an H-capped back. The lowest bilayer and its H are held. For this record DFT relaxed all but the 27 held atoms of the slab's 72 (Ge₅₄H₁₈), in a periodic cell of 12.00 by 12.00 Å at 120° (1.25 nm²) that is 25 Å high. The cell's sides and the held atoms' places were set beforehand, with our DFT code, another plane-wave PAW code.", "dft": "Plane-wave PAW DFT in VASP 6.6.1, with a cutoff of 500 eV, a 2×2 mesh of k-points shifted from Γ by 0.5 and 0.5 of a step, Gaussian smearing of 0.01 eV and a dipole correction. Each gas is one molecule in a box, at the same cutoff. The PAW datasets are VASP's F_GW_new, Ge_GW, Ge_d and H_GW, whose projectors are applied in real space on slabs. Of an element's two, the one with the d shell as valence is for its atoms in the bonds that the search named, those that leave, those bound to N, O or F before the step, and a gas's. Structures were converged on r²SCAN+rVV10's own forces, to 0.03 eV/Å unless a doubt says otherwise, by our optimiser, in which a learned potential only chooses the next point. Each energy is then a single point from a fresh start, with its total moment held at a whole number. Where a closed shell on a slab had orbitals that polarise easily, or a narrow gap, a start with opposed moments was tried too, and a triplet if that won, if the gap was narrow or, in r²SCAN+rVV10, if one atom had filled and empty levels close together. A molecule with a small gap was tried at other total moments. Other methods began from r²SCAN+rVV10's moments, and on a slab kept an open shell's total. The lowest state is given, and that search can miss a lower one. The values in HSE06-D3(BJ), rev-vdW-DF2 and RPBE are such single points on r²SCAN+rVV10's structures, and not those methods' own minima or saddles. RPBE has no dispersion term, so can put a state that dispersion binds, as it does a large adsorbed molecule, far too high. Short launches in RPBE start each run, seed its spins, and print the charges of r²SCAN+rVV10's orbitals, which they then hold still. Their energies and forces, of which VASP can warn, aren't used. HSE06's exact exchange is on VASP's coarser grid (PRECFOCK = Fast), which by an estimate puts about 1% of such cases off by 0.02 to 0.05 eV, or over 10% of a small value.", "search": "Paths were searched with the potential PET-MAD (PET-MAD-S 1.6, learned from r²SCAN without spin), with D3(BJ) added. From 1 choice of reacting atoms it relaxed 111 poses with the bonds half made, tried to climb from 16 of them to saddles, and drove the bonds from 10 other starts, and found 26 paths, repeats included. 2 of the lowest paths were then tried in DFT. The record gives one that runs downhill from the gas if there is one, and otherwise the lowest, preferring those without side reactions. Each saddle has a negative curvature in DFT, and was followed down on both sides. A lower path, or another reaction altogether, may exist. Any barrier between the gas and the path's start wasn't searched for in DFT. Beside those counts, a second search from 35 new starts, with another learned potential, offered DFT one further path. The path that is given came from it. The lowest product was also sought by a second search, from new starts.", "clusters": "A value “on a cluster” is the slab's in HSE06-D3(BJ), plus the named method's less HSE06-D3(BJ)'s on H11FGe4, which is cut from each structure around the reacting atoms, with H on its 9 cut bonds. A gas is its own cluster. Those runs are PySCF's, all-electron and scalar-relativistic (X2C), with density fitting and no counterpoise correction. The functionals are in x2c-TZVPPall with added diffuse functions, and the VV10 and rVV10 terms are evaluated on densities that were converged without them. CCSD(T) is on restricted Hartree–Fock orbitals in x2c-TZVPPall, with a frozen core, and without the empty natural orbitals that MP2 and HSE06 hardly fill. MP2 adds those orbitals and the step to x2c-QZVPPall with diffuse functions, without extrapolating. Whatever the cluster leaves out, such as most of a molecule's binding by dispersion, stays the hybrid's. As a test of the cut, the change from r²SCAN+rVV10 to HSE06-D3(BJ) in the barrier differs by 0.02 eV between cluster and slab, or 2% of that value. In six steps of deposition, ωB97M-V's values on a cluster lay a mean 0.07 eV (6%) from its values on the whole slab in our DFT code, mostly binding more, and 0.19 eV (25%) for one adsorption.", "zero_point_terms": "They are harmonic, from the vibrations of 7 atoms at and around the reacting bonds, with all the others held. DFT's are from central differences of 0.03 Å, which soften the turning of an X–H, so that a free H₂'s or HF's reads up to about 200i cm⁻¹. "}, "known_errors": ["Where 17 saddles from the same search were set against experiments, mostly for small molecules on silicon and metals, r²SCAN+rVV10's energy from the gas was off by 0.38 eV on average (70% of their mean size), and too low in 16. Against seven measured activation energies of eliminations from silanes, halodisilanes and germanes in the gas, r²SCAN+rVV10 with zero-point terms was off by 0.18 eV on average (8%), and missed our mark on the changes between like reactions (0.28 eV off, or about 100% of their mean size). On those molecules ωB97M-V (7%) and CCSD(T) (5%) met our marks. The highest step of one atom's removal didn't predict the measured activation energies of eight whole etches of Si and SiO₂, and missed our mark. Three of those, all by halogens or their atoms, had a stage for which no path to a stable product was found, and the other five were off by 0.8 eV on average (about 80%). These checks, and any counts of repeated searches, are from calculations in our DFT code, another code. The quickest 26 of 28 steps that were searched afresh in both codes had the same sort of outcome, though in one a search found only a part of the path. Their r²SCAN+rVV10 barriers and other energies differed by a mean 0.018 eV (under 2%), and by at most 0.05 eV but for two reaction energies (0.13 and 0.28 eV), whose searches probably found different products. The other 2 weren't compared.", "In a random 44 steps with a whole barrier, a harder search from another seed moved that by a mean 0.04 eV (3%), and lowered no highest saddle by over 0.05 eV, but in two it found only a barrier 0.3 or 0.5 eV (5 or 48%) higher. Of eight with a partial or stray path, it lowered one by 1.05 eV (75% of those barriers' mean). Of 11 with no barrier, it gave a saddle in one. ", "Energies are electronic ones, extrapolated to no smearing, with no zero-point, thermal or entropy terms and no spin–orbit coupling. They hold for this slab and coverage, and the slab's size wasn't varied for this case."], "reacting_bonds": {"mechanism_searched": "The reacting Ge atom gains F, and the H atom from which it parts gains H.", "site_and_mechanism": "directly", "bonds_to_form": ["Ge46–F73", "H64–H74"], "bonds_to_break": ["F73–H74", "Ge46–H64"]}, "outcome": "One saddle was found on the path.", "values": [{"quantity": "barrier", "definition": "The energy of the saddle less that of the path's start.", "eV": {"r²SCAN+rVV10": 1.38, "CCSD(T) on a cluster": 1.77, "HSE06-D3(BJ)": 1.56, "rev-vdW-DF2": 1.25, "RPBE": 1.41, "ωB97M-V on a cluster": 1.58}, "agreement": "The slab's 3 methods with dispersion span 0.31 eV, or 22% of r²SCAN+rVV10's value.", "zero_point_term_to_add_eV": {"r²SCAN+rVV10": -0.09}}, {"quantity": "saddle's energy from the gas", "definition": "The energy of the saddle less that of the reactants apart. It's negative where the saddle lies below the gas's level.", "eV": {"r²SCAN+rVV10": 1.21, "CCSD(T) on a cluster": 1.68, "HSE06-D3(BJ)": 1.42, "rev-vdW-DF2": 1.1, "RPBE": 1.43, "ωB97M-V on a cluster": 1.46}, "agreement": "The slab's 3 methods with dispersion agree on the sign, and span 0.32 eV, or 26% of r²SCAN+rVV10's value. RPBE, without dispersion, has the same sign as r²SCAN+rVV10.", "zero_point_term_to_add_eV": {"r²SCAN+rVV10": -0.05}}, {"quantity": "reverse barrier", "definition": "The energy of the saddle less that of the path's end.", "eV": {"r²SCAN+rVV10": 1.65, "CCSD(T) on a cluster": 1.98, "HSE06-D3(BJ)": 1.71, "rev-vdW-DF2": 1.57, "RPBE": 1.75, "ωB97M-V on a cluster": 1.83}, "agreement": "The slab's 3 methods with dispersion span 0.14 eV, or 8% of r²SCAN+rVV10's value.", "zero_point_term_to_add_eV": {"r²SCAN+rVV10": 0.03}}, {"quantity": "adsorption energy", "definition": "The energy of the path's start less that of the reactants apart. It's negative where the gas binds, before it reacts. Only places near the reacting sites were searched.", "eV": {"r²SCAN+rVV10": -0.17, "CCSD(T) on a cluster": -0.09, "HSE06-D3(BJ)": -0.14, "rev-vdW-DF2": -0.15, "RPBE": 0.02, "ωB97M-V on a cluster": -0.11}, "agreement": "The slab's 3 methods with dispersion agree on the sign, and span 0.03 eV, or 18% of r²SCAN+rVV10's value.", "zero_point_term_to_add_eV": {"r²SCAN+rVV10": 0.04}}, {"quantity": "reaction energy", "definition": "The energy of the products apart less that of the reactants apart. It's negative where the step releases energy. The surface after was relaxed from this path's end, and may not be in its lowest form.", "eV": {"r²SCAN+rVV10": -0.4, "CCSD(T) on a cluster": -0.24, "HSE06-D3(BJ)": -0.23, "rev-vdW-DF2": -0.42, "RPBE": -0.33, "ωB97M-V on a cluster": -0.31}, "agreement": "The slab's 3 methods with dispersion agree on the sign, and span 0.19 eV, or 47% of r²SCAN+rVV10's value. RPBE, without dispersion, has the same sign as r²SCAN+rVV10.", "zero_point_term_to_add_eV": {"r²SCAN+rVV10": -0.12}}, {"quantity": "reaction energy before anything leaves", "definition": "The energy of the path's end less that of the reactants apart.", "eV": {"r²SCAN+rVV10": -0.44, "CCSD(T) on a cluster": -0.3, "HSE06-D3(BJ)": -0.3, "rev-vdW-DF2": -0.47, "RPBE": -0.32, "ωB97M-V on a cluster": -0.37}, "agreement": "The slab's 3 methods with dispersion agree on the sign, and span 0.17 eV, or 39% of r²SCAN+rVV10's value. RPBE, without dispersion, has the same sign as r²SCAN+rVV10.", "zero_point_term_to_add_eV": {"r²SCAN+rVV10": -0.08}}, {"quantity": "desorption energy of what leaves", "definition": "The energy of the products apart less that of the path's end. It includes the surface's relaxation afterwards, and no barrier to it was searched for.", "eV": {"r²SCAN+rVV10": 0.04, "CCSD(T) on a cluster": 0.06, "HSE06-D3(BJ)": 0.07, "rev-vdW-DF2": 0.05, "RPBE": 0.0, "ωB97M-V on a cluster": 0.06}, "agreement": "The slab's 3 methods with dispersion agree on the sign, and span 0.03 eV.", "zero_point_term_to_add_eV": {"r²SCAN+rVV10": -0.04}}], "rate_constants": {"about": "log₁₀ of rates in s⁻¹ over one saddle at one site, by harmonic transition-state theory. Each takes its method's energies, and r²SCAN+rVV10's quantum vibrations of the atoms that the zero-point terms cover, with those under 50 cm⁻¹ raised to that. The spread is that of the methods with dispersion. It isn't the whole error, since tunnelling, other paths, anharmonic motion and the other atoms' entropy are left out. None is given where a barrier is too low for the theory, or from a molecule that the method binds by under 3kT. They haven't been checked against measurements, and aren't rates of growth or etching.", "tables": [{"of": "From the gas over the saddle. It's for a free site and an ideal gas at 1 Torr, and holds while adsorbed molecules mostly desorb again. None is given where they would mostly fill the site.", "rates": [{"celsius": 25, "log10_per_second": {"r²SCAN+rVV10": -15.9, "CCSD(T) on a cluster": -23.8, "HSE06-D3(BJ)": -19.4, "rev-vdW-DF2": -14.0, "RPBE": -19.6, "ωB97M-V on a cluster": -20.2}, "spread_in_decades": 9.8}, {"celsius": 250, "log10_per_second": {"r²SCAN+rVV10": -7.5, "CCSD(T) on a cluster": -12.0, "HSE06-D3(BJ)": -9.5, "rev-vdW-DF2": -6.4, "RPBE": -9.6, "ωB97M-V on a cluster": -9.9}, "spread_in_decades": 5.6}, {"celsius": 600, "log10_per_second": {"r²SCAN+rVV10": -2.9, "CCSD(T) on a cluster": -5.6, "HSE06-D3(BJ)": -4.1, "rev-vdW-DF2": -2.2, "RPBE": -4.2, "ωB97M-V on a cluster": -4.4}, "spread_in_decades": 3.4}]}, {"of": "From the path's start over the saddle. The molecule can desorb instead, so this doesn't rank gases by how readily they react.", "rates": [{"celsius": 25, "log10_per_second": {"r²SCAN+rVV10": -9.6, "CCSD(T) on a cluster": null, "HSE06-D3(BJ)": -12.6, "rev-vdW-DF2": -7.4, "RPBE": null, "ωB97M-V on a cluster": -12.9}}]}]}, "notes": ["A separate search over sites and conformers found no product of this equation alone that lies more than 0.05 eV below this path's."], "states": {"about": "All of these are r²SCAN+rVV10's, unless a key names another method. An atom's number is its place in the cell, and a bonded neighbour is any atom within about 1.3 times the sum of the covalent radii, which at a saddle can be a mere contact. Energies count from the surface before the step, with any arriving gas far away. An imaginary wavenumber is from DFT's curvature along a direction that the optimiser's model gave, so its size is roughly a lower limit. Stiff vibrations are the harmonic ones above 1300 cm⁻¹, of the atoms around the reacting bonds alone. A slab's gap and edges are those of the whole thin slab at its k-points, surface states and underside included, so they aren't the material's own. Those points omit Γ, so they can overstate even the slab's gap, and serve only to compare states. Where a molecule has no bound empty level, its LUMO is a state of its box. The dipole is the whole cell's, and is positive where its positive end is on top. Bader's charges are left out where their basins were doubtful, and on a slab with covalent bonds between like atoms, where their signs can mislead. Hirshfeld's are on another scale, and are usually several times smaller. ", "in_order": [{"state": "the surface before the step", "is": "a minimum", "lengths_Å": {"Ge46–H64": 1.54}, "stiff_vibrations_per_cm": [2041], "bonded_neighbours_Å": {"Ge46": "H64 1.54, Ge40 2.44, Ge39 2.44, Ge37 2.44", "H64": "Ge46 1.54"}, "hirshfeld_charges_e": {"Ge46": 0.05, "H64": -0.06}, "gap_eV": {"r²SCAN+rVV10": 1.49, "HSE06-D3(BJ)": 1.82}, "band_edges_from_the_vacuum_eV": {"r²SCAN+rVV10": {"highest_filled": -4.69, "lowest_empty": -3.21}, "HSE06-D3(BJ)": {"highest_filled": -4.88, "lowest_empty": -3.06}}, "dipole_e_Å": 0.0}, {"state": "the arriving gas", "is": "a molecule of HF", "lengths_Å": {"F73–H74": 0.92}, "stiff_vibrations_per_cm": [4055], "bonded_neighbours_Å": {"F73": "H74 0.92", "H74": "F73 0.92"}, "hirshfeld_charges_e": {"F73": -0.22, "H74": 0.22}, "homo_lumo_gap_eV": {"r²SCAN+rVV10": 9.72, "HSE06-D3(BJ)": 10.73}}, {"state": "the path's start", "is": "a minimum", "energy_eV": -0.17, "lengths_Å": {"Ge46–F73": 3.52, "H64–H74": 1.63, "F73–H74": 0.93, "Ge46–H64": 1.57}, "stiff_vibrations_per_cm": [1923, 3710], "bonded_neighbours_Å": {"Ge46": "H64 1.57, Ge37 2.44, Ge39 2.44, Ge40 2.44", "H64": "Ge46 1.57", "F73": "H74 0.93", "H74": "F73 0.93"}, "hirshfeld_charges_e": {"Ge46": 0.06, "H64": -0.06, "F73": -0.2, "H74": 0.14}, "gap_eV": {"r²SCAN+rVV10": 1.49, "HSE06-D3(BJ)": 1.82}, "dipole_e_Å": -0.17}, {"state": "the saddle", "is": "a saddle", "energy_eV": 1.21, "lengths_Å": {"Ge46–F73": 2.18, "H64–H74": 0.9, "F73–H74": 1.32, "Ge46–H64": 1.91}, "angles_deg": {"H74–F73–Ge46": 63, "H64–Ge46–F73": 63, "F73–H74–H64": 153, "Ge46–H64–H74": 80}, "imaginary_wavenumber_per_cm": 989, "stiff_vibrations_per_cm": [1421, 2357], "bonded_neighbours_Å": {"Ge46": "H64 1.91, F73 2.18, Ge40 2.44, Ge39 2.44, Ge37 2.48", "H64": "H74 0.90, Ge46 1.91", "F73": "Ge46 2.18", "H74": "H64 0.90"}, "hirshfeld_charges_e": {"Ge46": 0.17, "H64": -0.04, "F73": -0.25, "H74": 0.04}, "gap_eV": {"r²SCAN+rVV10": 1.48, "HSE06-D3(BJ)": 1.81}, "dipole_e_Å": -0.15}, {"state": "the path's end", "is": "a minimum", "energy_eV": -0.44, "lengths_Å": {"Ge46–F73": 1.78, "H64–H74": 0.75, "F73–H74": 2.5, "Ge46–H64": 4.55}, "stiff_vibrations_per_cm": [4339], "bonded_neighbours_Å": {"Ge46": "F73 1.78, Ge40 2.44, Ge39 2.44, Ge37 2.44", "H64": "H74 0.75", "F73": "Ge46 1.78", "H74": "H64 0.75"}, "hirshfeld_charges_e": {"Ge46": 0.18, "H64": -0.01, "F73": -0.24, "H74": -0.01}, "gap_eV": {"r²SCAN+rVV10": 1.48, "HSE06-D3(BJ)": 1.81}, "dipole_e_Å": -0.23}, {"state": "the surface after the step", "is": "a minimum", "lengths_Å": {"Ge46–F73": 1.77}, "bonded_neighbours_Å": {"Ge46": "F73 1.77, Ge40 2.44, Ge39 2.44, Ge37 2.44", "F73": "Ge46 1.77"}, "hirshfeld_charges_e": {"Ge46": 0.17, "F73": -0.26}, "gap_eV": {"r²SCAN+rVV10": 1.48, "HSE06-D3(BJ)": 1.81}, "band_edges_from_the_vacuum_eV": {"r²SCAN+rVV10": {"highest_filled": -4.99, "lowest_empty": -3.51}, "HSE06-D3(BJ)": {"highest_filled": -5.17, "lowest_empty": -3.36}}, "dipole_e_Å": -0.21}, {"state": "the leaving gas", "is": "a molecule of H₂", "lengths_Å": {"H64–H74": 0.74}, "stiff_vibrations_per_cm": [4378], "bonded_neighbours_Å": {"H64": "H74 0.74", "H74": "H64 0.74"}, "hirshfeld_charges_e": {"H64": 0.0, "H74": 0.0}, "homo_lumo_gap_eV": {"r²SCAN+rVV10": 10.86, "HSE06-D3(BJ)": 11.46}}]}, "structures": {"about": "Positions in Å of the reacting groups and the atoms that hold them, with the vacuum along +z. The minima and saddles are r²SCAN+rVV10's. The slab is periodic in its plane, so two bonded atoms may be printed a cell apart.", "the path's start": "Ge37 1.98 8.09 14.04; Ge39 4.01 4.60 14.06; Ge40 6.02 8.08 14.06; Ge46 3.99 6.93 14.78; H64 3.93 6.98 16.34; F73 5.90 5.87 17.55; H74 5.16 6.29 17.17", "the saddle": "Ge37 2.01 8.07 14.05; Ge39 4.00 4.55 14.06; Ge40 6.06 8.10 14.06; Ge46 4.07 6.88 14.77; H64 3.40 7.29 16.51; F73 5.26 6.19 16.46; H74 4.15 6.85 16.74", "the path's end": "Ge37 1.98 8.10 14.06; Ge39 4.01 4.59 14.06; Ge40 6.03 8.10 14.06; Ge46 4.01 6.93 14.76; H64 1.82 8.16 18.55; F73 4.02 6.92 16.53; H74 2.37 7.87 18.14"}, "run_times": ["search for the step's paths with the learned potential PET-MAD and D3(BJ) (74 atoms): 853 s on 16 vCPUs (AMD EPYC).", "starts for a second search with the learned potential PET-MAD and D3(BJ) (74 atoms): 138 s on 8 vCPUs (Intel Xeon).", "searches for saddles and their ends with a learned potential, and not DFT (74 atoms): 26 s on one shared H100.", "single points on a second search's paths with the learned potential PET-MAD and D3(BJ) (74 atoms): 22 s on 4 vCPUs (Intel Xeon).", "search for the lowest product with the learned potential PET-MAD and D3(BJ) (74 atoms): 79 s on 16 vCPUs (Intel Xeon).", "first guesses at the step's saddles with the learned potential PET-MAD and D3(BJ) (74 atoms): 147 s on 16 vCPUs (Intel Xeon).", "relaxations with a learned potential, and not DFT (72 atoms): 8 s on one shared H100.", "checks of the proposed structures with the learned potential PET-MAD and D3(BJ) (74 atoms): 17 s on 8 vCPUs (AMD EPYC).", "single points of a molecule or a capped cluster in HSE06-D3(BJ), ωB97M-V, r²SCAN+rVV10, in a triple-zeta basis, in PySCF, 7 runs (2 to 16 atoms): 4 to 113 s each on 8 vCPUs (AMD EPYC, Intel Xeon).", "CCSD(T) of a molecule or a capped cluster in a triple-zeta basis, with MP2 in a quadruple-zeta one, in PySCF, 5 runs (14 to 16 atoms): 381 to 821 s each on 16 vCPUs (AMD EPYC, Intel Xeon).", "CCSD(T) of a molecule or a capped cluster in a triple-zeta basis, with MP2 in a quadruple-zeta one, in PySCF, 2 runs (2 atoms): 4 to 10 s each on 8 vCPUs (AMD EPYC, Intel Xeon)."]}